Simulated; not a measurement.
{"formula": "SnTaSe2", "space_group": "C2", "property": "electric field gradients and quadrupole couplings", "method": {"name": "r²SCAN", "program": "dft", "known_error": "In our tests on 74 crystals, 83 quadrupole couplings of various elements lay typically 10% from the measured ones, and within 25% four times in five, though small ones can be far off."}, "notes": ["The gradients are for atoms at rest. Vzz is the tensor's principal value of largest size. A coupling is the size of eQVzz/h, for the isotope's tabulated quadrupole moment Q (Stone, IAEA, INDC(NDS)-0833, 2021). A site's number counts its element's sites in the structure's order.", "Spin–orbit coupling is left out, which can move the gradients at and beside Sn and Ta. In our tests it moved some heavy elements' by next to nothing, and Bi's in Bi₂Se₃ by over half."], "caution": "Some of these results are doubtful; see the notes after them.", "values": {"sites": {"Sn1": {"Vzz_1e21_V_per_m2": 15.0, "asymmetry": 0.84}, "Sn2": {"Vzz_1e21_V_per_m2": 20.7, "asymmetry": 0.24}, "Ta": {"Vzz_1e21_V_per_m2": 7.02, "asymmetry": 0.45, "Vzz_axis": "at 87° to its shortest bond (to Se)", "isotope": "181Ta", "quadrupole_coupling_size_MHz": 538, "highest_NQR_line_MHz": 113}, "Se1": {"Vzz_1e21_V_per_m2": 9.71, "asymmetry": 0.15}, "Se2": {"Vzz_1e21_V_per_m2": 6.19, "asymmetry": 0.13}}}, "structure": {"cell": {"a": 18.352, "b": 3.425, "c": 6.156, "beta": 97.59}, "sites": [["Sn", "2a", 0, 0, 0], ["Sn", "2b", 0, 0.2267, 0.5], ["Ta", "4c", 0.2489, 0.2489, 0.2034], ["Se", "4c", 0.1509, 0.7502, 0.0468], ["Se", "4c", 0.1697, 0.2488, 0.5471]], "relaxed_in": "r²SCAN", "starting_structure": "a calculated one from the Alexandria database"}, "ground_state": {"method": "r²SCAN", "program": "dft", "energy_above_hull_meV_per_atom": 101, "magnetic_order": "none"}, "notes_on_the_results": {"notes": ["By Löwdin's projections, Ta's d orbitals hold 3.97 electrons, and dxy + dx²−y² − (dxz + dyz)/2 − dz² is +0.10, with z along the axis of Vzz. These counts move charge from anions to cations, so they compare only between sites with like neighbours, and to about 0.03 electron. A positive imbalance makes Vzz more positive, but uneven p orbitals, which aren't counted, often outweigh it.", "At Sn1, Sn2, Se1 and Se2, a coarser mesh of k-points may change the gradient by up to a quarter, or by 0.04 × 10²¹ V/m² where it is small.", "Where the asymmetry is near 1, Vzz's sign and axis say little.", "The remaining notes are on the crystal's structure and ground state.", "The crystal's relaxation moved far from the starting structure.", "Another structure of this formula, one built by analogy with a form of PbTaSe₂, in space group P-6m2, lies 73 meV per atom below the crystal."]}, "run_times": {"this_property": ["r²SCAN single point with electric field gradients, 2 runs (8 atoms): 43 s (1,080 k-points) and 48 s (2,240 k-points) on 16 vCPUs (Intel Xeon).", "r²SCAN single point (8 atoms, 480 k-points): 29 s on 16 vCPUs (Intel Xeon).", "Together these used 32 vCPU-minutes."]}}